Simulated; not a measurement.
{"formula": "AgCu2SiF8", "space_group": "P-1", "property": "refractive index and optical absorption", "method": {"name": "r²SCAN by independent particles, moved to HSE06's gap, without excitons, local fields, phonons or spin–orbit coupling", "program": "dft", "known_error": "We have no test on magnets, and in our tests on 54 other crystals with direct gaps over 1.2 eV, it missed the refractive index measured below the gap by 3% on average."}, "notes": ["The onsets share the error of HSE06's gap. In our tests on 44 magnetic insulators of 3d metals, HSE06 missed the measured gap, mostly an edge of absorption, by 0.7 eV on average, and was usually too wide.", "Coordinates of k are in the reciprocal axes of the conventional cell.", "The remaining notes are on the crystal's structure and ground state.", "r²SCAN can choose the wrong magnetic order, or give one to a crystal that really has none."], "caution": "Some of these results are doubtful; see the notes after them.", "structure": {"cell": {"a": 4.478, "b": 4.899, "c": 7.087, "alpha": 76.35, "beta": 81.3, "gamma": 78.99}, "sites": [["Ag", "1a", 0, 0, 0], ["Cu", "2i", 0.3841, 0.4982, 0.2165], ["Si", "1b", 0, 0, 0.5], ["F", "2i", 0.185, 0.8284, 0.6957], ["F", "2i", 0.272, 0.8336, 0.3512], ["F", "2i", 0.2031, 0.2689, 0.4623], ["F", "2i", 0.3623, 0.2987, 1.0042]], "relaxed_in": "r²SCAN", "starting_structure": "a calculated one from the Alexandria database"}, "values": {"refractive_index_at_long_wavelengths": 2.15, "electronic_permittivity": 5.11, "refractive_index_at_589_nm": 1.51, "refractive_index_at_589_nm_by_polarisation": {"at 20° from c": 1.26, "at 47° from b": 1.61, "at 34° from a": 1.65}, "birefringence_at_long_wavelengths": 1.505, "birefringence_at_589_nm": 0.392, "abbe_number": null, "onset_of_direct_absorption_at_1_per_μm_eV": 0.69, "onset_above_band_gap_eV": 0.04, "onset_of_direct_absorption_at_10_per_μm_eV": 0.71, "direct_absorption_at_589_nm_per_μm": 0.9, "efficiency_of_an_ideal_solar_cell_0.5_μm_thick_by_direct_absorption_percent": 7.7}, "ground_state": {"method": "r²SCAN", "program": "dft", "energy_above_hull_meV_per_atom": 78, "magnetic_order": "ferromagnetic", "kind_of_order_is_decided_in_this_method": false}, "notes_on_the_results": {"notes": ["Every transition is moved up by 0.52 eV, which makes the least direct gap 0.69 eV, as in HSE06. The band gap in HSE06 is 0.65 eV, and without phonons nothing is absorbed between the two.", "The transition across r²SCAN's least direct gap, at a point near k = (0.29, 0.23, −0.21), is forbidden or nearly so: its Kane energy 2|p|²/m is under 0.01 eV. No transition at that point up to 3.0 eV higher has a mean Kane energy of 1 eV. But absorption is strong just above that gap, so the transition across the least direct gap doesn't describe the edge.", "The polarisations' onsets lie close together: their spread, from where one reaches 1 per μm to where all do, is 0.03 eV.", "Up to 8 eV, the mean ε₂, smoothed by 0.1 eV, has peaks of 11 at 0.7 eV, 0.27 at 2.6 eV, 1.0 at 6.2 eV and 1.5 at 7.8 eV.", "Light of 589 nm lies above the direct gap, so the index there is the real part of a complex one, which we haven't tested and which can change fast with the wavelength. The mean index rises by 0.1122 from 656 to 486 nm, for an Abbe number of 4.5, which doesn't count, since the crystal absorbs at or near those wavelengths.", "The mean indices, the absorption, its onsets and the efficiency are from n and k averaged over the three principal polarisations, whose permittivities are the eigenvalues of the complex tensor. The electronic permittivity is the mean of those eigenvalues in the static limit, and so needn't be the mean index squared. At 589 nm the three polarisations have indices of 1.26, 1.61 and 1.65, and coefficients 4πk/λ of 0.83, 0.53 and 1.3 per μm. Where the polarisations differ much, a real film or powder can be far from their mean, depending on its grains' size and orientation.", "Sunlight (AM1.5G) offers 61.1 mA/cm² above the band gap of 0.65 eV, of which a film 500 nm thick on a mirror, with no reflection at its front, absorbs 23.9. With only the radiative loss of a perfect absorber with that gap, a film's efficiency would be 7.7%. That is as uncertain as the absorption near the edge.", "At photon energies where a polarisation has a negative ε₁ and an ε₂ under 0.05, it reflects light and hardly absorbs it, so its k counts as zero in the absorption, the onsets and the efficiency. That holds for a uniform film, and for these smeared lines, which have no far tails. Lines with tails could absorb much of that light, and so could a film of very fine grains, unless all three ε₁ are negative. Counting that k would raise the efficiency from 7.7 to 14.7%.", "The shift exceeds the gap that it corrects, so the strength of the absorption near the edge is uncertain. Where that absorption is strong, the index is uncertain too, even at long wavelengths. In a magnet one shift for all transitions is crude, and those within an ion's own shell, which colour many such crystals, are missing.", "The remaining notes are on the crystal's structure and ground state.", "The magnetic order is undecided, since the lowest states are too close to rank with confidence.", "Without a U, the gap in r²SCAN of a compound with moments on an open d shell can be several times too narrow."]}, "run_times": {"this_property": ["HSE06 single point with band energies, 3 runs (12 atoms, 60 k-points, spin-polarised): from 36 s (bands at 8 k-points) to 43 s (bands at 14 k-points) on 16 vCPUs (AMD EPYC), summing to 2.0 min.", "PBEsol+U single point, 2 runs (12 atoms, 18 k-points, spin-polarised): 7 to 11 s each on 4 vCPUs (AMD EPYC).", "PBEsol+U search for the lowest filling of the orbitals (12 atoms, 18 k-points, spin-polarised, light settings): 26 s on 4 vCPUs (AMD EPYC).", "r²SCAN single point with independent-particle optics (12 atoms, 288 k-points, 72-point k-mesh for the optics, 93 bands, k·p interpolation between the k-points, spin-polarised): 32 s on 16 vCPUs (AMD EPYC).", "r²SCAN single point with independent-particle optics (12 atoms, 288 k-points, 1 k-point for the optics, 15 empty bands, spin-polarised): 42 s on 16 vCPUs (AMD EPYC).", "Together these used 55 vCPU-minutes."]}}